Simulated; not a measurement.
{"formula": "V5GeB2", "space_group": "I4/mcm", "property": "orbital make-up of the electronic states", "method": {"name": "r²SCAN, with Löwdin's projections of the states", "program": "our DFT code", "known_error": "In our tests on 61 crystals, our DFT code and VASP agreed within 0.05 eV on a centre and 1 point on a share nine times in ten, but another choice of orbitals often changes a share by 10 to 60% of itself, and typically moves a centre by 0.1 eV, or by 0.3 for an early metal's d and 0.7 for a metal's p."}, "notes": ["Our DFT code projects the states on free atoms' orbitals, made orthogonal by Löwdin's method, and our own script averages over energy, so counts and shares are approximate.", "A shell's centre is the mean energy of the middle 80% of its filled states, over all its element's atoms, and its marks are the means around their 10% and 90% points. Its count includes its share of the bonds, so a formally empty shell has one too.", "Energies are from the Fermi level, and states are counted down to −17 eV. A shell may have gaps between its marks, so its centre is a mean and needn't be a level. Weight in a distant band can pull a mark far out, and the centre too.", "Densities of states are of both spins, and are converged to about 5%, except beside narrow peaks and in dips. Those at the Fermi level are averaged over about 0.1 eV, so beside a steep edge they take in its tail.", "The rest of the states lies in shells that aren't named, such as most elements' outer s, or in no orbital, as between the atoms. Most metals' empty p shells aren't projected on, so their neighbours' counts and shares take in part of that weight."], "structure": {"cell": {"a": 5.788, "c": 10.811}, "sites": [["V", "4c", 0, 0, 0], ["V", "16l", 0.1684, 0.6684, 0.1347], ["Ge", "4a", 0, 0, 0.25], ["B", "8h", 0.3839, 0.8839, 0]], "relaxed_in": "r²SCAN", "starting_structure": "a calculated one, made by putting other elements into a structure from the Materials Project or the Crystallography Open Database and relaxing it with the learned potential PET-OMat"}, "values": {"filled_shells": {"V 3d": {"electrons_per_atom": 3.9, "centre_eV": -1.78, "lower_mark_eV": -4.7, "upper_mark_eV": -0.5}, "Ge 4s": {"electrons_per_atom": 1.3, "centre_eV": -9.59, "lower_mark_eV": -10.5, "upper_mark_eV": -6.8}, "Ge 4p": {"electrons_per_atom": 3.2, "centre_eV": -3.42, "lower_mark_eV": -5.3, "upper_mark_eV": -1.9}, "B 2p": {"electrons_per_atom": 2.7, "centre_eV": -3.44, "lower_mark_eV": -6.7, "upper_mark_eV": -1.7}}, "states_at_the_fermi_level_per_eV_per_atom": 0.44, "mean_states_per_eV_per_atom_in_ranges_from_the_fermi_level": {"−1.5 to 0 eV": 1.0, "−0.3 to 0 eV": 0.54, "0 to 0.3 eV": 0.29, "0 to 1.5 eV": 0.57}, "shares_at_the_fermi_level_percent": {"V 3d": 91, "B 2p": 3, "Ge 4p": 1, "the rest": 5}, "states_at_the_fermi_level_per_eV_per_atom_of_its_element": {"V 3d": 0.64, "Ge 4s": 0.01, "Ge 4p": 0.032, "B 2p": 0.054}}, "ground_state": {"method": "r²SCAN", "program": "our DFT code", "energy_above_hull_meV_per_atom": 0, "magnetic_order": "none"}, "notes_on_the_results": {"notes": ["Within 1.5 eV of the Fermi level the density of states, per eV and atom and averaged over about 0.1 eV, is highest (1.54) at −1.20 eV. It stays above half of that from −1.48 to −0.53 eV. Within 1.5 eV of the Fermi level it is lowest (0.22) at +0.30 eV."]}, "run_times": {"this_property": ["Our DFT code, r²SCAN single point with density of states (16 atoms, 7×7×7 k-mesh, 13×13×13 k-mesh for the density of states): 23 s on 16 vCPUs (AMD EPYC)."]}}